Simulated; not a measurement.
{"formula": "Ga4GeSb2Te", "space_group": "I-42m", "property": "point defect", "of": {"defect": "Sb vacancy"}, "method": {"name": "HSE06 supercell at one k-point, with the atoms held where r²SCAN+rVV10 left them after a search in PBEsol, and corrected for its size", "program": "VASP 6.6.1, with our DFT code for the band gap and the permittivities, and pydefect 0.10.1 for the correction", "known_error": "Seven anion vacancies' levels were 0.5 eV from measured ones on average."}, "notes": ["Charges from +3 to −3 were calculated, in a supercell of 48 atoms whose images lie 11.3 Å apart. There, at one mean-value k-point, away from Γ, VASP relaxed 20 defect structures with PBEsol, and then, with r²SCAN+rVV10, the best at each charge that the defect held. A relaxation stops, often at its first step in the second functional, once it is predicted to gain under 4 meV more in the first or 8 meV in the second, and that gain is counted. One that runs out of steps may have up to 50 meV left. The size correction (after Kumagai and Oba) uses a static permittivity of 16.1 to 16.5 by axis.", "Only the nearest neighbours are listed, so longer bonds may be left out.", "The remaining notes are on the crystal's structure and ground state.", "The ground state's two gaps alone don't show whether spin–orbit coupling has inverted the bands.", "Without spin–orbit coupling, a narrow gap in r²SCAN+rVV10 of a compound of Sb, Te, Hg or Tl can be too wide as well as too narrow.", "With spin–orbit coupling a gap in r²SCAN+rVV10 is usually too narrow, unless the bands are inverted, so it needn't be nearer the real one than the gap without."], "caution": "Some of these results are doubtful; see the notes after them.", "structure": {"cell": {"a": 6.022, "c": 12.047}, "sites": [["Ga", "8i", 0.228, 0.228, 0.1223], ["Ge", "2a", 0, 0, 0], ["Sb", "4d", 0, 0.5, 0.25], ["Te", "2b", 0, 0, 0.5]], "relaxed_in": "r²SCAN+rVV10", "starting_structure": "a calculated one, made by putting other elements into a structure from the Materials Project or the Crystallography Open Database and relaxing it with the learned potential PET-OMat"}, "values": {"host_band_gap_eV": 0.91, "further_charges_may_be_stable": true}, "ground_state": {"method": "r²SCAN+rVV10", "program": "our DFT code", "energy_above_hull_meV_per_atom": 5, "magnetic_order": "none"}, "notes_on_the_results": {"notes": ["VASP then ran HSE06 on five of the defect's structures and on the perfect cell, with the atoms held. Those are the states that were stable in r²SCAN or might become so, and the hybrid hasn't tested any other charge. The valence-band top is the perfect cell's highest level, moved by r²SCAN's step from its k-point to the true top, and the gap of 0.9 eV is HSE06's by our DFT code. These values leave out spin–orbit coupling, which narrows the ground state's gap by 0.19 eV.", "As the Fermi level rises through the gap, the defect's charge goes from +1 to −1, then −3. (+1/−1) lies 0.45 eV above the valence-band top and 0.46 eV below the conduction-band bottom. It takes more than one electron at once (negative U), and there the charge 0 lies 0.17 eV higher. (−1/−3) lies 0.87 eV above the valence-band top and 0.04 eV below the conduction-band bottom. It takes more than one electron at once, but there the charge −2 lies 0.03 eV higher, so near that a negative U isn't shown.", "Counting from the valence-band top, the study from r²SCAN+rVV10's energies, in the same gap, has (+1/−1) at 0.24 eV; (−1/−2) at 0.71 eV; (−2/−3) at 0.72 eV.", "At a charge of +1, its 4 nearest Ga (at first 2.63 Å away) move by up to 0.5 Å outwards and 0.6 Å inwards. At a charge of −1, its 4 nearest Ga (at first 2.63 Å away) move about 0.5 Å inwards. At a charge of −3, one Ga atom nearby moves 1.4 Å towards the site, and then has 2 Ga at 2.58 to 2.69 Å, 1 Ge at 2.60 Å and 1 Sb at 3.01 Å, while 2 other Ga atoms move 0.8 Å towards the site.", "That near the conduction-band bottom, and at so high a charge, (−1/−3) may not lie in the gap at all, given the error of the correction for the cell's size.", "The study in r²SCAN has these doubts, which the hybrid hasn't tested. With the Fermi level at the conduction-band bottom, Ge on Sb's site and a distant vacancy of Ge together cost 1.4 eV less, so there this vacancy may turn into such a pair."]}, "run_times": {"this_property": ["Our DFT code, r²SCAN single point, 2 runs (8 atoms): 8 s (75 k-points) and 9 s (200 k-points) on 4 vCPUs (Intel Xeon).", "Our DFT code, r²SCAN single point with band energies, 3 runs (8 atoms, 5×5×5 k-mesh): from 9 s (bands at 4 k-points) to 20 s (bands at 70 k-points) on 4 vCPUs (Intel Xeon), summing to 39 s.", "Our DFT code, HSE06 single point with band energies (8 atoms, 75 k-points, bands at 1 k-point): 53 s on 16 vCPUs (AMD EPYC).", "Our DFT code, r²SCAN DFPT Γ-point phonons, permittivity and Born charges with their ground state (8 atoms, 200 k-points, further k-points of its own for the field's response): 2.4 min on 16 vCPUs (Intel Xeon).", "pydefect, finite-size charge corrections, 27 runs: 2 to 4 s each on 4 vCPUs (AMD EPYC), summing to 81 s.", "Its runs, timed or not, include those on the perfect crystal, and the semilocal search for the defect's structures."]}}